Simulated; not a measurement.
{"formula": "CoNiZnSn", "space_group": "F-43m", "property": "Mössbauer parameters", "of": {"nucleus": "119Sn"}, "method": {"name": "r²SCAN", "program": "dft", "known_error": "In our tests its isomer shifts missed 27 measured ones by 0.12 mm/s on average, and its splittings were typically a quarter off, and too large for tin(II)."}, "notes": ["The parameters are for atoms at rest. Velocities are for the γ ray of 23.87 keV.", "The hyperfine field rests on the calculated magnetic order, leaves out its orbital and dipolar parts, and isn't given as a value. At Sb in Pd₂MnSb it was 15% too large (Phys. Rev. C 13, OSTI 7362589).", "The isomer shift is against CaSnO₃ or SnO₂, from the density at the nucleus by a straight line that is fitted to the measured shifts of 27 sites. How well it ranks similar crystals hasn't been tested.", "The values leave out spin–orbit coupling.", "The remaining notes are on the crystal's structure and ground state.", "r²SCAN puts the magnetic metals Cr, Fe and Co too low in energy beside many of their compounds, so one that has been made can seem unstable, most of all where that element is among its competing phases.", "r²SCAN can give a metal moments that are too large, or that the real one lacks, and can choose the wrong order."], "values": {"sites": {"Sn": {"isomer_shift_mm_per_s": 1.28, "quadrupole_splitting_mm_per_s": 0, "contact_hyperfine_field_T": null}}}, "structure": {"cell": {"a": 6.006}, "sites": [["Co", "4a", 0, 0, 0], ["Ni", "4b", 0.5, 0.5, 0.5], ["Zn", "4c", 0.25, 0.25, 0.25], ["Sn", "4d", 0.75, 0.75, 0.75]], "relaxed_in": "r²SCAN", "starting_structure": "a calculated one from the Alexandria database"}, "ground_state": {"method": "r²SCAN", "program": "dft", "energy_above_hull_meV_per_atom": 98, "magnetic_order": "ferromagnetic"}, "notes_on_the_results": {"notes": ["At Sn the calculation gives a contact hyperfine field of +11.1 T, counted as positive along the crystal's net spin moment.", "By Löwdin's projections, Sn's valence shell holds 1.46 s and 3.52 p electrons. These counts move charge from anions to cations, so they compare only between sites with like neighbours, and to about 0.03 electron. In a few test crystals an s electron was worth about +3.6 mm/s of shift, and a p electron −0.4."]}, "run_times": {"this_property": ["r²SCAN single point with electric field gradients (4 atoms, 26×26×26 k-mesh, spin-polarised): 66 s on 16 vCPUs (Intel Xeon).", "r²SCAN single point with electric field gradients (4 atoms, 19×19×19 k-mesh, spin-polarised): 2.8 min on 4 vCPUs (Intel Xeon).", "r²SCAN single point (4 atoms, 16×16×16 k-mesh, spin-polarised): 79 s on 4 vCPUs (Intel Xeon).", "Together these used 34 vCPU-minutes."]}}